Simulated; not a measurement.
{"formula": "MgSnP2", "space_group": "I-42d", "property": "point defect", "of": {"defect": "Sn on P's site"}, "method": {"name": "DD-RSH-CAM supercell at one k-point, with the atoms held where r²SCAN left them after a search in PBEsol, and corrected for its size", "program": "VASP 6.6.1, with our DFT code for the band gap and the permittivities, and pydefect 0.10.1 for the correction", "known_error": "This sort of defect wasn't checked systematically, but donors' levels deeper than 0.1 eV were 0.4 eV from measured ones on average, and anion vacancies' 0.2 eV."}, "notes": ["Charges from +3 to −1 were calculated, in a supercell of 48 atoms whose images lie 11.0 Å apart. There, at one mean-value k-point, away from Γ, VASP relaxed 18 defect structures with PBEsol, and then, with r²SCAN, the best at each charge that the defect held. A relaxation stops, often at its first step in the second functional, once it is predicted to gain under 4 meV more in the first or 8 meV in the second, and that gain is counted. One that runs out of steps may have up to 50 meV left. The size correction (after Kumagai and Oba) uses a static permittivity of 10.4 to 11.1 by axis.", "Only the nearest neighbours are listed, so longer bonds may be left out.", "The remaining notes are on the crystal's structure and ground state.", "The gap in r²SCAN is typically 20 to 30% too narrow, by our tests."], "caution": "Some of these results are doubtful; see the notes after them.", "values": {"host_band_gap_eV": 2.25, "stable_charges": [3, 1, 0, -1], "transition_levels": [{"charges": "+3/+1", "above_valence_band_eV": 0.12, "below_conduction_band_eV": 2.13}, {"charges": "+1/0", "above_valence_band_eV": 0.59, "below_conduction_band_eV": 1.66}, {"charges": "0/-1", "above_valence_band_eV": 1.4, "below_conduction_band_eV": 0.85}]}, "structure": {"cell": {"a": 5.901, "c": 11.496}, "sites": [["Mg", "4a", 0, 0, 0], ["Sn", "4b", 0, 0, 0.5], ["P", "8d", 0.2537, 0.25, 0.125]], "relaxed_in": "r²SCAN", "starting_structure": "a calculated one from the Materials Project"}, "ground_state": {"method": "r²SCAN", "program": "our DFT code", "energy_above_hull_meV_per_atom": 0, "magnetic_order": "none"}, "notes_on_the_results": {"notes": ["VASP then ran DD-RSH-CAM on five of the defect's structures and on the perfect cell, with the atoms held. Those are the states that were stable in r²SCAN or might become so, and the hybrid hasn't tested any other charge. The valence-band top is the perfect cell's highest level, moved by r²SCAN's step from its k-point to the true top, and the gap of 2.2 eV is DD-RSH-CAM's by our DFT code. These values leave out spin–orbit coupling, which hardly changes the ground state's gap. DD-RSH-CAM's share of exact exchange falls from 100% at short range to 12% at long range, which is the inverse of the crystal's electronic permittivity, and is half way between at 0.4 Å.", "As the Fermi level rises through the gap, the defect's charge goes from +3 to +1, then 0, then −1. (+3/+1) lies 0.12 eV above the valence-band top and 2.13 eV below the conduction-band bottom. It takes more than one electron at once (negative U), and there the charge +2 lies 0.15 eV higher. (+1/0) lies 0.59 eV above the valence-band top and 1.66 eV below the conduction-band bottom. (0/−1) lies 1.40 eV above the valence-band top and 0.85 eV below the conduction-band bottom.", "Counting from the valence-band top, the study from r²SCAN's energies, in HSE06's gap of 2.1 eV, has (+3/+1) at 0.01 eV; (+1/0) at 0.44 eV; (0/−1) at 1.28 eV. That puts (+3/+1) 2.09 eV, (+1/0) 1.66 eV and (0/−1) 0.82 eV below HSE06's conduction-band bottom.", "At a charge of −1, it has 2 Mg at 2.71 Å and 2 Sn at 2.72 Å, where P had 2 Sn at 2.52 Å and 2 Mg at 2.55 Å, and lies 0.3 Å off the site. At a charge of 0, with one unpaired electron and 61% of the atoms' spin on one Sn, it has 2 Sn at 2.77 Å and 2 Mg at 2.78 to 2.86 Å, where P had 2 Sn at 2.52 Å and 2 Mg at 2.55 Å, and lies 0.3 Å off the site. At a charge of +1, it has 2 Mg at 2.77 to 3.33 Å and 2 Sn at 2.77 to 2.80 Å, where P had 2 Sn at 2.52 Å and 2 Mg at 2.55 Å, and lies 0.5 Å off the site. At a charge of +3, it has 2 P at 2.75 to 2.91 Å, 2 Sn at 2.94 to 3.21 Å and 1 Mg at 3.17 Å, where P had 2 Sn at 2.52 Å and 2 Mg at 2.55 Å (of which 1 Mg is now 3.89 Å away), and lies 1.3 Å off the site, and one Mg atom has moved 1.8 Å away from the defect's site.", "That near the valence-band top, and at so high a charge, (+3/+1) may not lie in the gap at all, given the error of the correction for the cell's size.", "In r²SCAN another spin lay about as low at a charge of +3 and +1. The hybrid wasn't run with that spin, so such a charge may be more stable than it seems here."]}, "run_times": {"this_property": ["Our DFT code, r²SCAN DFPT permittivity and Born charges with their ground state (8 atoms, 75 k-points, 7×7×7 k-mesh for the density and further k-points of its own for the field's response): 2.2 min on 4 vCPUs (Intel Xeon Platinum 8124M).", "Our DFT code, RPA@r²SCAN dielectric matrix at one q-point with its ground state (8 atoms, 4 k-points, 835 empty bands, 150 eV screening cutoff): 11 s on 16 vCPUs (AMD EPYC).", "Our DFT code, DD-RSH-CAM single point (8 atoms, 75 k-points): 30 s on 16 vCPUs (AMD EPYC).", "Our DFT code, DD-RSH-CAM's screened stand-in single point with band energies (8 atoms, 75 k-points, bands at 3 k-points): 63 s on 16 vCPUs (Intel Xeon).", "Our DFT code, r²SCAN single point (8 atoms, 75 k-points): 9 s on 4 vCPUs (Intel Xeon Platinum 8488C).", "Our DFT code, HSE06 single point with band energies (8 atoms, 75 k-points, bands at 3 k-points): 26 s on 16 vCPUs (AMD EPYC).", "Our DFT code, r²SCAN single point with band energies (8 atoms, 5×5×5 k-mesh, bands at 4 k-points): 4 s on 4 vCPUs (AMD EPYC 9R45).", "Our DFT code, r²SCAN DFPT Γ-point phonons, permittivity and Born charges with their ground state (8 atoms, 75 k-points, 7×7×7 k-mesh for the density and further k-points of its own for the field's response): 73 s on 4 vCPUs (Intel Xeon 6975P-C).", "pydefect, finite-size charge corrections, 25 runs: 2 to 4 s each on 4 vCPUs, summing to 57 s.", "Its runs, timed or not, include those on the perfect crystal, and the semilocal search for the defect's structures."]}}